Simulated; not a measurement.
{"formula": "Sm5Ru2", "space_group": "C2/c", "property": "Mössbauer parameters", "of": {"nucleus": "99Ru"}, "method": {"name": "r²SCAN", "program": "our DFT code", "known_error": "In our tests its isomer shifts missed 11 measured ones by 0.06 mm/s on average, of a range of 1.9."}, "notes": ["The parameters are for atoms at rest. Velocities are for the γ ray of 89.4 keV. The coupling is eQVzz, for the excited level's tabulated quadrupole moment Q of +231 mb (Stone, IAEA, INDC(NDS)-0833, 2021).", "The isomer shift is against Ru metal, from the density at the nucleus by a straight line that is fitted to the measured shifts of 11 sites. Four of those are complex ions, which we calculated in salts of our own choice. We haven't compared this nucleus's calculated couplings with measured ones. Any hyperfine field from the 4f moments of Sm is left out.", "The remaining notes are on the crystal's structure and ground state.", "Sm is calculated as trivalent, with its 4f electrons held in the core, so their moment and levels are left out. Its PAW file is pslibrary's, regenerated with an added f projector that was set by agreement with VASP."], "structure": {"cell": {"a": 16.18, "b": 6.505, "c": 7.283, "beta": 96.76}, "sites": [["Sm", "4e", 0, 0.0752, 0.25], ["Sm", "8f", 0.0934, 0.3889, 0.9112], ["Sm", "8f", 0.2157, 0.0749, 0.3123], ["Ru", "8f", 0.1111, 0.2174, 0.5729]], "relaxed_in": "r²SCAN", "starting_structure": "a calculated one from the Materials Project"}, "values": {"sites": {"Ru": {"isomer_shift_mm_per_s": 0.22, "quadrupole_coupling_mm_per_s": 0.44, "Vzz_1e21_V_per_m2": 5.69, "asymmetry": 0.77, "Vzz_axis": "towards a neighbouring Sm"}}}, "ground_state": {"method": "r²SCAN", "program": "our DFT code", "energy_above_hull_meV_per_atom": 0, "magnetic_order_without_4f_moments": "none"}, "notes_on_the_results": {"notes": ["By Löwdin's projections, Ru's d orbitals hold 7.60 electrons, and dxy + dx²−y² − (dxz + dyz)/2 − dz² is 0.00, with z along the axis of Vzz. These counts move charge from anions to cations, so they compare only between sites with like neighbours, and to about 0.03 electron. A positive imbalance makes Vzz more positive, but uneven p orbitals, which aren't counted, often outweigh it."]}, "run_times": {"this_property": ["Our DFT code, r²SCAN single point with electric field gradients, 2 runs (14 atoms): 23 s (240 k-points) and 31 s (540 k-points) on 16 vCPUs (AMD EPYC).", "Our DFT code, r²SCAN single point (14 atoms, 240 k-points): 20 s on 16 vCPUs (AMD EPYC).", "Together these used 20 vCPU-minutes."]}}